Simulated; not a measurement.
{"formula": "InI", "space_group": "Cmcm", "property": "the cohesive energy, and the share of it that comes from correlation", "method": {"name": "AFQMC on cohesion, starting from the crystal as relaxed in r²SCAN+rVV10", "program": "Our DFT code; VASP 6.6.1", "as_run": ["Our DFT code calculated the energy by auxiliary-field quantum Monte Carlo (AFQMC) for the structure that r²SCAN+rVV10 relaxed, in a supercell of 8 atoms at one k-point, with a basis made from PBEsol's orbitals. VASP carried it to the infinite crystal by the random-phase approximation (RPA) on Hartree–Fock orbitals."], "by_quantity": ["cohesive energy: AFQMC"], "in_general": "Auxiliary-field quantum Monte Carlo (AFQMC), without a constraint, in a supercell of up to 168 electrons, carried to the infinite crystal by Hartree–Fock and the random-phase approximation (RPA). It leaves out vibrations and spin–orbit coupling. Our DFT code does the random walk, with harder atomic datasets than a ground state's, at their own cutoff. VASP gives Hartree–Fock and the RPA. Our own scripts choose the supercells, extrapolate in the basis and the k-mesh, and add the parts.", "caveats": ["The error is judged from tests against measurements, the walk's noise and the supercell's shape."]}, "notes": ["Our DFT code calculated the energy by auxiliary-field quantum Monte Carlo (AFQMC) for the structure that r²SCAN+rVV10 relaxed, in a supercell of 8 atoms at one k-point, with a basis made from PBEsol's orbitals. VASP carried it to the infinite crystal by the random-phase approximation (RPA) on Hartree–Fock orbitals.", "The error is judged from tests against measurements, the walk's noise and the supercell's shape. Much of it cancels between two forms of one formula, whose corrections have differed by about 0.02 eV per atom in our runs. The walk had 260 orbitals, and was carried to a complete basis by walking with more for each electron in a cell of 4 atoms. The last part of that way is by a rule that we fitted on smaller crystals and free atoms. It adds 0.58 eV per atom to the crystal's energy, which the free atoms' calculated part largely cancels."], "caution": "Some of these results are doubtful; see the notes after them.", "structure": {"cell": {"a": 4.831, "b": 12.653, "c": 4.711}, "sites": [["In", "4c", 0, 0.0995, 0.25], ["I", "4c", 0, 0.353, 0.25]], "relaxed_in": "r²SCAN+rVV10", "starting_structure": "a measured one from the Crystallography Open Database"}, "values": {"cohesive_energy_by_AFQMC_in_eV_per_atom": 2.58, "correction_by_AFQMC_to_the_cohesive_energy_in_eV_per_atom": 0.01, "share_of_the_cohesive_energy_that_comes_from_correlation_in_%": 53}, "notes_on_the_results": {"notes": ["Cohesive energy by AFQMC: 2.58 ± 0.14 eV per atom, from free atoms that are calculated in the same way, without zero-point motion.", "r²SCAN+rVV10 itself gives 2.57 eV per atom, so the correction by AFQMC is 0.01 ± 0.14.", "That correction is no more than its error, so it doesn't settle whether the two methods disagree.", "On the same structure, Hartree–Fock gives 1.22 eV per atom, and with the RPA's correlation on its orbitals it gives 2.27. The walk adds 0.31 to that, since the RPA overstates the free atoms' correlation more than the crystal's. So correlation gives 53 ± 2% of the cohesive energy.", "All of these leave out spin–orbit coupling, which lowers a free atom of I or In. That would make a measured cohesive energy lower by up to 0.26 eV per atom, which the error doesn't include."], "on_the_method": {"uncertainty_of_the_calculation": {"cohesive energy": "0.14 eV per atom"}}}, "run_times": {"this_calculation": ["Our DFT code, PBEsol ground state (4 atoms, 18 k-points): 3 s on 4 vCPUs (Intel Xeon).", "Our DFT code, free-projection AFQMC energy with its PBEsol orbitals, 2 runs (1 k-point): 5.2 min (4 atoms, 40 correlated electrons, 240 orbitals, statistical error of 1.1 meV per atom) and 12 min (8 atoms, 80 correlated electrons, 260 orbitals, statistical error of 1.0 meV per atom) on 32 vCPUs (AMD EPYC).", "Our DFT code, free-projection AFQMC energy with its PBEsol orbitals (4 atoms, 1 k-point, 40 correlated electrons, 130 orbitals, statistical error of 1.4 meV per atom): 6.8 min on 16 vCPUs (Intel Xeon)."]}}